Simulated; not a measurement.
{"formula": "RbHgSbSe3", "space_group": "P2_1/c", "property": "surface energy and band edges", "of": {"face": "(1 1 1)", "termination": "RbHgSe, with Se at 0.22 Å beneath it as cut"}, "method": {"name": "r²SCAN+rVV10 on a slab, with HSE06 for the band edges that are marked so", "program": "dft", "known_error": "In our tests on ten faces, ionisation energies were on average 0.4 eV off in HSE06 and 0.8 in r²SCAN, and up to 1.1 and 1.7 too low (MgO), and seven faces' affinities 0.3 and 0.4 eV off on average, and up to 0.9 and 1.2; the surface energy is untested."}, "notes": ["The slab is bare and stoichiometric. A learned potential (PET-OMat) chose its cut and starting positions, from which r²SCAN+rVV10 relaxed it, with its middle held. A reconstruction may have been missed.", "The values leave out spin–orbit coupling.", "The remaining notes are on the crystal's structure and ground state.", "The gap in r²SCAN+rVV10 is typically 20 to 30% too narrow, by our tests."], "structure": {"cell": {"a": 7.716, "b": 11.276, "c": 8.885, "beta": 106.77}, "sites": [["Rb", "4e", 0.0083, 0.2364, 0.3786], ["Hg", "4e", 0.411, 0.7488, 0.4779], ["Sb", "4e", 0.4367, 0.0014, 0.2334], ["Se", "4e", 0.2241, 0.5504, 0.4558], ["Se", "4e", 0.2233, 0.5519, 0.9044], ["Se", "4e", 0.3647, 0.2295, 0.2165]], "relaxed_in": "r²SCAN+rVV10", "starting_structure": "a measured one from the Crystallography Open Database", "slab": {"atoms": 120, "thickness_A": 22.5, "surface_cell": {"a": 13.34, "b": 13.66, "gamma": 64.2}}}, "values": {"surface_energy_J_per_m2": 0.3, "ionisation_energy_eV": 4.89, "electron_affinity_eV": 3.59, "ionisation_energy_hse06_eV": 5.11, "electron_affinity_hse06_eV": 3.34, "gap_at_face_eV": 1.31, "tensile_surface_stress_averaged_over_directions_N_per_m": 0.1, "outer_atoms_move_out_from_slab_middle_A": {"Se": 0.02, "Rb": -0.08, "Hg": -0.41}}, "ground_state": {"method": "r²SCAN+rVV10", "program": "dft", "energy_above_hull_meV_per_atom": 0, "magnetic_order": "none"}, "notes_on_the_results": {"notes": ["The cut breaks 7.3 Rb–Se (3.46 to 3.89 Å) and 2.4 Hg–Se (2.65 to 2.78 Å) bonds per nm², besides 1.2 Sb–Se (3.40 Å) contacts, for the two new faces together."]}, "run_times": {"this_property": ["The learned potential PET-OMat, first guess at the structure, which DFT may not use (24 atoms): 11 s on 4 vCPUs (AMD EPYC).", "The learned potential PET-OMat, screening and relaxations of candidate slabs, 3 runs (at most 128 atoms): from 81 s (1 face) to 14 min (14 faces) on 16 vCPUs (AMD EPYC), summing to 18 min.", "r²SCAN+rVV10 relaxation in a fixed cell, 12 runs (cell with vacuum): from 34 s (24 atoms, 6 k-points, 7 steps) to 5.1 min (72 atoms, 6 k-points, 8 steps) on 16 vCPUs, summing to 23 min.", "r²SCAN+rVV10 single point, 18 runs: from 9 s (24 atoms, 4 k-points, cell with vacuum) to 5.4 min (72 atoms, 6 k-points, cell with vacuum) on 16 vCPUs (Intel Xeon), summing to 18 min.", "r²SCAN+rVV10 single point, 3 runs (24 atoms): from 33 s (18 k-points) to 39 s (4 k-points, cell with vacuum) on 4 vCPUs (Intel Xeon), summing to 1.9 min.", "r²SCAN+rVV10 single point with band energies, 7 runs: from 14 s (24 atoms, 24 k-points, bands at 1 k-point) to 8.8 min (120 atoms, 4 k-points, bands at 14 k-points, cell with vacuum) on 16 vCPUs (Intel Xeon), summing to 25 min.", "r²SCAN+rVV10 single point with band energies (24 atoms, 12 k-points, bands at 1 k-point): 31 s on 4 vCPUs (Intel Xeon).", "HSE06 single point with band energies (24 atoms, 20 k-points, bands at 2 k-points): 57 s on 32 vCPUs (Intel Xeon).", "HSE06 single point, 6 runs (cell with vacuum): from 60 s (24 atoms, 4 k-points) to 3.4 min (48 atoms, 4 k-points) on 16 vCPUs (Intel Xeon), summing to 12 min.", "Together these used 26 vCPU-hours.", "These runs were for 6 cuts of its faces together."]}}